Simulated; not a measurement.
{"formula": "Hf3Ni7Si4", "space_group": "C2/m", "property": "plasma frequency and Fermi velocity", "method": {"name": "r²SCAN", "program": "The DFT code and BoltzTraP2 26.3.1", "known_error": "In our tests on 28 metals, its plasma frequencies missed the measured ones by 13% in the median and were mostly too high, most of all in the magnets Fe and FeSn, at 1.7 and 2.6 times the measured."}, "notes": ["BoltzTraP2 interpolated the bands from 2269 irreducible k-points. The sums over the Fermi surface are at 300 K, without spin–orbit coupling. The plasma frequency is Drude's, unscreened. All electrons are taken to have one mean free path λ, which isn't calculated. Correlations that make electrons heavier are left out."], "structure": {"cell": {"a": 14.012, "b": 3.701, "c": 8.647, "beta": 125.58}, "sites": [["Hf", "2a", 0, 0, 0], ["Hf", "4i", 0.3214, 0, 0.3257], ["Ni", "2c", 0, 0, 0.5], ["Ni", "4i", 0.1652, 0, 0.4278], ["Ni", "4i", 0.311, 0, 0.9757], ["Ni", "4i", 0.4902, 0, 0.7044], ["Si", "4i", 0.1102, 0, 0.8281], ["Si", "4i", 0.3409, 0, 0.7379]], "relaxed_in": "r²SCAN", "starting_structure": "a calculated one from the Alexandria database"}, "values": {"plasma_frequency_eV": 2.37, "rms_fermi_velocity_1e5_m_per_s": 2.13, "resistivity_times_mean_free_path_1e-16_ohm_m2": 20.5, "lowest_plasma_frequency_eV": 2.14, "highest_plasma_frequency_eV": 2.66, "resistivity_times_mean_free_path_along_best_axis_1e-16_ohm_m2": 16.8, "resistivity_times_mean_free_path_along_worst_axis_1e-16_ohm_m2": 25.5}, "ground_state": {"method": "r²SCAN", "program": "dft", "energy_above_hull_meV_per_atom": 53, "magnetic_order": "none"}, "notes_on_the_results": {"notes": ["The plasma frequency is 2.66 eV at 4° from [10−1], 2.28 along b and 2.14 at 24° from the normal to the ab plane, with a root mean square of 2.37. On their own k-mesh, these sums have 0.62 states per eV and atom at the Fermi level.", "The resistivity times λ is 16.8 × 10⁻¹⁶ Ω m² at 10° from [10−1], 21.0 along b and 25.5 at 22° from [101], with a harmonic mean of 20.5."]}, "run_times": {"this_property": ["r²SCAN single point with band energies, 9 runs (14 atoms, 288 k-points): from 17 s (bands at 119 k-points) to 46 s (bands at 861 k-points) on 16 vCPUs (AMD EPYC), summing to 5.1 min.", "BoltzTraP2, band interpolation and Boltzmann transport, 4 runs (14 atoms, 7 bands): from 4 s (119 irreducible k-points) to 30 s (2,269 irreducible k-points) on 4 vCPUs (AMD EPYC), summing to 45 s.", "Together these used 85 vCPU-minutes."]}}